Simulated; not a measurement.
{"formula": "Ca3BiSb", "space_group": "Pmmn", "property": "spin–orbit splittings at the band edges", "method": {"name": "r²SCAN with spin–orbit coupling", "program": "dft", "known_error": "In our tests on 11 semiconductors with no atom heavier than tellurium, r²SCAN's split-off energies were typically 5% under the measured ones (in Carrier and Wei, arXiv:cond-mat/0403409), while its gaps are usually too narrow, and its spin splittings have had only one test against measurement (Sakano et al., arXiv:1205.3005)."}, "notes": ["The bands, and so the gap, were made self-consistent with spin–orbit coupling, with no atom moved.", "The crystal has an inversion, which with time reversal keeps every level twofold, so no band's spins are split.", "Coordinates of k are in the reciprocal axes of the conventional cell.", "The remaining notes are on the crystal's structure and ground state.", "Without spin–orbit coupling, the gap in r²SCAN+rVV10 of a compound of Pb, Bi or Po can be far wider than the real one, as it is in PbTe and Bi₂Te₃.", "With spin–orbit coupling a gap in r²SCAN+rVV10 is usually too narrow, so it needn't be nearer the real one than the gap without."], "values": {"r²SCAN_gap_without_the_coupling_eV": 0.87, "r²SCAN_gap_with_the_coupling_eV": 0.69, "valence_top_at": "Γ", "conduction_bottom_at": "near k = (0.48, 0.27, 0.5)", "valence_spin_splitting_meV": 0, "valence_spin_splitting_coefficient_α_eV_Å": 0, "conduction_spin_splitting_meV": 0, "conduction_spin_splitting_coefficient_α_eV_Å": 0}, "structure": {"origin_choice": 2, "cell": {"a": 4.706, "b": 7.545, "c": 9.397}, "sites": [["Ca", "2a", 0.25, 0.25, 0.0648], ["Ca", "4e", 0.25, 0.0154, 0.6735], ["Bi", "2b", 0.25, 0.75, 0.1477], ["Sb", "2a", 0.25, 0.25, 0.3949]], "relaxed_in": "r²SCAN+rVV10", "starting_structure": "a calculated one from the Alexandria database"}, "ground_state": {"method": "r²SCAN+rVV10", "program": "dft", "energy_above_hull_meV_per_atom": 23, "magnetic_order": "none"}, "notes_on_the_results": {"notes": ["Without the coupling, neither edge is a threefold level that lies clear of the other bands, so no split-off energy is given."]}, "run_times": {"this_property": ["r²SCAN single point, 2 runs (10 atoms): 7 s (45 k-points) and 16 s (108 k-points) on 4 vCPUs (AMD EPYC).", "r²SCAN single point with band energies (10 atoms, 72 k-points, bands at 88 k-points): 11 s on 16 vCPUs (AMD EPYC).", "r²SCAN single point with band energies, 2 runs (10 atoms, 72 k-points): 15 s (bands at 10 k-points) and 16 s (bands at 11 k-points) on 4 vCPUs (AMD EPYC).", "r²SCAN+SOC single point with band energies (10 atoms, 54 k-points, with a search for the band edges over many further k-points): 13 s on 16 vCPUs (AMD EPYC).", "Together these used 10 vCPU-minutes."]}}